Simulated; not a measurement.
{"formula": "Zr9Mo4B", "space_group": "P6_3/mmc", "property": "Bader charges", "method": {"name": "r²SCAN, with Bader's analysis of the density", "program": "our DFT code", "known_error": "In our tests on over 100 crystals, our DFT code's and VASP's mean charges of an element differed by 0.01 e in the median, and by about 0.3 e at most, in perchlorates, where our DFT code's match a calculation with all the electrons."}, "notes": ["Sites are numbered by element in the order of the structure's list, and are given only where an element's atoms differ by 0.05 e or more.", "A Bader charge is not an oxidation state: in a salt it's usually smaller, and in an alloy it also counts how the atoms share the space.", "Our own script averages the atoms' charges, and gives any maximum of the density on a bond between two like atoms of a non-metal or metalloid to those atoms.", "Electrons between the atoms, as in an electride, count as an atom's unless the density has a maximum there."], "values": {"mean_charges_e": {"Zr": 0.83, "Mo": -1.31, "B": -2.25}, "charges_of_unlike_sites_e": {"Zr1": 0.47, "Zr2": 1.01, "Mo1": -0.72, "Mo2": -1.5}, "mean_basin_volumes_Å3": {"Zr": 18.5, "Mo": 22.7, "B": 19.3}}, "structure": {"cell": {"a": 8.635, "c": 8.569}, "sites": [["Zr", "6h", 0.5399, 0.0798, 0.25], ["Zr", "12k", 0.2032, 0.4064, 0.0558], ["Mo", "2a", 0, 0, 0], ["Mo", "6h", 0.8907, 0.7814, 0.25], ["B", "2c", "1/3", "2/3", 0.25]], "relaxed_in": "r²SCAN", "starting_structure": "a calculated one from the Materials Project"}, "ground_state": {"method": "r²SCAN", "program": "our DFT code", "energy_above_hull_meV_per_atom": 35, "magnetic_order": "none"}, "run_times": {"this_property": ["Our DFT code, r²SCAN single point with Bader charges (28 atoms, 6×6×6 k-mesh): 48 s on 16 vCPUs (AMD EPYC)."]}}